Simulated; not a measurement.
{"formula": "Sr3W2O9", "space_group": "C2/c", "property": "band gap's change with temperature", "method": {"name": "the non-adiabatic theory of Allen, Heine and Cardona, with r²SCAN's electrons and harmonic phonons from displaced atoms in a supercell", "program": "VASP 6.6.1, with our DFT code for the Born charges and the electronic permittivity; UPET 0.3.1 for the learned potentials; phonopy 4.13.0 to test the phonons; and our own scripts for the force constants, the longest polar waves and Fröhlich's estimate", "known_error": "In our tests on tetrahedral group IV, III–V and II–VI semiconductors, 12 slopes near 300 K were typically 12% off measurement, mostly too gentle, and 15 zero-point shifts 40% off (most against the values in Miglio et al., arXiv:2011.12765), mostly too large in size, but other crystals may err far more: in LiH the method missed nearly all of the gap's measured fall from 0 to 300 K."}, "notes": ["The phonons were calculated in one supercell, of 84 atoms and with one wave vector for its electrons, and interpolated to a mesh of 16×16×6, with a correction for longer polar waves.", "A broadening of the levels by 20 meV leaves the polar phonons' part of the slope unsure by about 20%, and usually too steep.", "With W, spin–orbit coupling can change an edge and its shift.", "Each shift, and each change of the cell, is from the static crystal, whose atoms are at rest. A band edge's shift is positive upward in energy. The edges' wave vectors are the ground state's, and a real or warm crystal may order its valleys otherwise. Excitons, spin–orbit coupling and the phonons' anharmonicity are left out.", "Fröhlich's binding, αħω, is what the field of the polar phonons alone would give a carrier at its band edge, and is only for comparison. Its mass is the square of the mean of √m over directions and over the edge's bands, a polar phonon's energy from the edge.", "A band edge's k is in the reciprocal vectors of the cell that is given.", "The remaining notes are on the crystal's structure and ground state.", "The measured crystal that matches it was made under high pressure, and may be only metastable at normal pressure.", "In a wide-gap oxide of Ti, V, Nb, Ta, Mo or W, the gap in r²SCAN is typically 0 to 15% below the measured edge of absorption, by our tests."], "caution": "Some of these results are doubtful; see the notes after them.", "values": {"slope_at_300_K_meV_per_K": null, "zero_point_shift_meV": null, "shift_at_300_K_meV": null}, "structure": {"cell": {"a": 9.666, "b": 5.585, "c": 13.778, "beta": 103.15}, "sites": [["Sr", "4e", 0, 0.2405, 0.25], ["Sr", "8f", 0.1036, 0.2517, 0.5629], ["W", "8f", 0.1988, 0.259, 0.844], ["O", "4e", 0, 0.7472, 0.25], ["O", "8f", 0.1163, 0.2061, 0.0906], ["O", "8f", 0.1202, 0.4829, 0.9124], ["O", "8f", 0.158, 0.0075, 0.4061], ["O", "8f", 0.2441, 0.4295, 0.2614]], "relaxed_in": "r²SCAN", "starting_structure": "a measured one from the Crystallography Open Database"}, "ground_state": {"method": "r²SCAN", "program": "our DFT code", "energy_above_hull_meV_per_atom": 20, "band_gap_eV": 3.31, "band_gap_with_spin_orbit_eV": 3.24, "magnetic_order": "none"}, "notes_on_the_results": {"notes": ["No value is given.", "In r²SCAN a phonon branch is imaginary or nearly so between the wave vectors that were calculated.", "Either the crystal is close to a distortion or the interpolation fails, and harmonic averages can't be trusted.", "The run's numbers follow all the same, and may be far off.", "Relaxed again for the vibrations, in the same cell, the atoms move by up to 0.08 Å.", "At a fixed lattice, zero-point motion moves the valence edge (at a point near k = (0, 0.2, 0)) by +353 meV and the conduction edge (at Γ) by −227, and so the gap by −581.", "At 300 K these are +406, −291 and −697 meV.", "For comparison, the long-range field of polar phonons alone would bind a hole by 424 meV (α = 7.4, with ⟨√m⟩² = 4.8 electron masses), and an electron by 206 meV (α = 3.6, with ⟨√m⟩² = 1.1 electron masses).", "That is Fröhlich's αħω, with ε∞ = 4.3, ε₀ = 47.3 and a mean polar phonon of 58 meV.", "The phonons' mean energy is 42 meV.", "The atoms' root mean square displacements along one axis at 0 and 300 K are, in pm: O 6.0 and 10.5; Sr 4.3 and 9.7; W 2.8 and 6.7.", "The thermal expansion is left out, since in the learned potential PET-OMAD, which relaxes the structure in place of DFT, some modes change so steeply with strain that the approximation fails by 300 K, as it does near a soft mode or in a very anharmonic crystal.", "Taken at face value it gives a mean linear coefficient of 17.6 × 10⁻⁶/K.", "Without the expansion there are no totals.", "At a fixed lattice, the gap changes by −0.719 meV/K near 300 K.", "None of these shifts is settled.", "Halving that mesh moves the shifts at 0 and 300 K by 6 and 5 meV, and the slope by 0.01 meV/K.", "A hole couples so strongly that it may well trap itself, which this theory leaves out.", "Some phonons come out imaginary or next to zero from the interpolation, and the imaginary ones are left out.", "A second run, in a wider supercell, could outlast the 20 hours that a run is given here.", "In VASP's runs for the vibrations, the gap between the wave vectors of the ground state's edges is 3.21 eV before any shift."]}, "run_times": {"this_property": ["Our DFT code, r²SCAN single point (28 atoms, 30 k-points): 15 s on 4 vCPUs (Intel Xeon 6975P-C).", "Our DFT code, r²SCAN DFPT permittivity and Born charges with their ground state (28 atoms, 30 k-points, further k-points of its own for the field's response): 34 s on 16 vCPUs (AMD EPYC).", "The learned potential PET-OMAD, relaxation, and quasi-harmonic phonons in supercells (28-atom unit cell): 3.0 min on 16 vCPUs (Intel Xeon).", "Our DFT code, r²SCAN single point with band energies, 2 runs (28 atoms, 30 k-points, bands at 15 k-points): 17 to 23 s each on 4 vCPUs (Intel Xeon 6975P-C)."]}}